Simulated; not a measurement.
{"formula": "HfVSi", "space_group": "Pnma", "property": "electric field gradients and quadrupole couplings", "method": {"name": "r²SCAN", "program": "dft", "known_error": "In our tests on 74 crystals, 83 quadrupole couplings of various elements lay typically 10% from the measured ones, and within 25% four times in five, though small ones can be far off."}, "notes": ["The gradients are for atoms at rest. Vzz is the tensor's principal value of largest size. A coupling is the size of eQVzz/h, for the isotope's tabulated quadrupole moment Q (Stone, IAEA, INDC(NDS)-0833, 2021).", "Spin–orbit coupling is left out, which can move the gradients at and beside Hf. In our tests it moved some heavy elements' by next to nothing, and Bi's in Bi₂Se₃ by over half."], "caution": "Some of these results are doubtful; see the notes after them.", "values": {"sites": {"Hf": {"Vzz_1e21_V_per_m2": 5.99, "asymmetry": 0.5, "isotope": "177Hf", "quadrupole_coupling_size_MHz": 488, "highest_NQR_line_MHz": 102}, "V": {"Vzz_1e21_V_per_m2": -2.33, "asymmetry": 0.69, "Vzz_axis": "at 87° to its shortest bond (to Si)", "isotope": "51V", "quadrupole_coupling_size_MHz": 2.93, "highest_NQR_line_MHz": 0.595}, "Si": {"Vzz_1e21_V_per_m2": -0.99, "asymmetry": 0.44}}}, "structure": {"cell": {"a": 6.741, "b": 3.506, "c": 8.035}, "sites": [["Hf", "4c", 0.0474, 0.25, 0.1669], ["V", "4c", 0.1234, 0.25, 0.5572], ["Si", "4c", 0.2561, 0.25, 0.8628]], "relaxed_in": "r²SCAN", "starting_structure": "a calculated one from the Alexandria database"}, "ground_state": {"method": "r²SCAN", "program": "dft", "energy_above_hull_meV_per_atom": 22, "magnetic_order": "none"}, "notes_on_the_results": {"notes": ["By Löwdin's projections, V's d orbitals hold 3.99 electrons, and dxy + dx²−y² − (dxz + dyz)/2 − dz² is −0.08, with z along the axis of Vzz. These counts move charge from anions to cations, so they compare only between sites with like neighbours, and to about 0.03 electron. A positive imbalance makes Vzz more positive, but uneven p orbitals, which aren't counted, often outweigh it.", "At Hf and Si, a coarser mesh of k-points may change the gradient by up to a quarter, or by 0.04 × 10²¹ V/m² where it is small.", "The remaining notes are on the crystal's structure and ground state.", "The crystal lies 22 meV per atom above another structure of this formula, one from the Materials Project in space group P4/nmm."]}, "run_times": {"this_property": ["r²SCAN single point with electric field gradients (12 atoms, 1,008 k-points): 34 s on 16 vCPUs (Intel Xeon).", "r²SCAN single point with electric field gradients (12 atoms, 420 k-points): 43 s on 4 vCPUs (Intel Xeon).", "r²SCAN single point (12 atoms, 420 k-points): 63 s on 4 vCPUs (Intel Xeon).", "Together these used 16 vCPU-minutes."]}}